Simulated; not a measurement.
{"formula": "Sr3AlO", "space_group": "Pm-3m", "property": "plasma frequency and Fermi velocity", "method": {"name": "r²SCAN+rVV10", "program": "The DFT code and BoltzTraP2 26.3.1", "known_error": "In our tests on 28 metals, its plasma frequencies missed the measured ones by 13% in the median and were mostly too high, most of all in the magnets Fe and FeSn, at 1.7 and 2.6 times the measured."}, "notes": ["BoltzTraP2 interpolated the bands from 300 irreducible k-points. The sums over the Fermi surface are at 300 K, without spin–orbit coupling, averaged over magnetic domains. The plasma frequency is Drude's, unscreened. All electrons are taken to have one mean free path λ, which isn't calculated. Correlations that make electrons heavier are left out.", "These are the figures of the magnetic order that is given, and can change much with that order.", "The remaining notes are on the crystal's structure and ground state.", "r²SCAN+rVV10 can give a metal moments that are too large, or that the real one lacks, and can choose the wrong order."], "caution": "The crystal's structure or ground state is in some doubt; see the notes after the results.", "structure": {"cell": {"a": 5.149}, "sites": [["Sr", "3c", 0, 0.5, 0.5], ["Al", "1a", 0, 0, 0], ["O", "1b", 0.5, 0.5, 0.5]], "relaxed_in": "r²SCAN+rVV10", "starting_structure": "a calculated one from the Alexandria database"}, "values": {"plasma_frequency_eV": 2.09, "rms_fermi_velocity_1e5_m_per_s": 3.46, "resistivity_times_mean_free_path_1e-16_ohm_m2": 43.7}, "ground_state": {"method": "r²SCAN+rVV10", "program": "dft", "energy_above_hull_meV_per_atom": 14, "magnetic_order": "antiferromagnetic"}, "notes_on_the_results": {"notes": ["On their own k-mesh, these sums have 0.38 states per eV and atom at the Fermi level.", "The remaining notes are on the crystal's structure and ground state.", "In its magnetic order, a distortion strains the crystal by up to 1.5% and shifts atoms by up to 0.01 Å, which is averaged out in the structure that is given."]}, "run_times": {"this_property": ["r²SCAN+rVV10 single point with band energies, 7 runs (20 atoms, 256 k-points, spin-polarised): from 22 s (bands at 30 k-points) to 2.2 min (bands at 320 k-points) on 16 vCPUs (AMD EPYC), summing to 7.2 min.", "BoltzTraP2, band interpolation and Boltzmann transport, 4 runs (20 atoms): from 5 s (20 bands, 300 irreducible k-points) to 8 s (20 bands, 56 irreducible k-points) on 4 vCPUs (AMD EPYC), summing to 27 s.", "Together these used 1.9 vCPU-hours."]}}